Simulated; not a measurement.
{"material": "amorphous As₅₀Sn₁₀Sb₇Te₃₃", "nominal_atomic_percent": {"As": 50.0, "Sb": 7.0, "Sn": 10.0, "Te": 33.0}, "how_its_cells_were_made": "A learned potential (a NEP) cooled 6 melts of about 100 atoms (starting temperature 1200 K) at 0.7 K/ps, under 0.3 GPa, and another, PET-MAD, annealed them. VASP, in r²SCAN+rVV10 without spin, then relaxed each glass's atoms and volume at 0 K. The melts were cooled under a load, which was chosen to bring six trial glasses near their measured densities. So fast a quench leaves more disorder than a real glass has, and the composition may really crystallise or unmix.", "cell": "Number 2 of 6. One cell's values scatter about the glass's.", "atoms_in_the_cell": {"As": 51, "Sb": 7, "Sn": 10, "Te": 34}, "structure": {"method": "A learned potential's quench, last relaxed in r²SCAN+rVV10 by our DFT code.", "cubic_cell_side_angstrom": 14.517, "positions_angstrom": {"As": [[12.64, 11.38, 2.29], [0.44, 5.39, 6.13], [10.93, 4.68, 14.48], [5.32, 4.17, 0.73], [9.1, 10.46, 9.86], [6.45, 6.14, 9.41], [12.54, 2.04, 12.27], [1.44, 11.46, 13.85], [8.46, 5.49, 2.31], [2.4, 6.75, 6.69], [6.0, 5.41, 2.78], [12.77, 13.33, 12.86], [8.58, 2.13, 1.18], [6.13, 2.06, 1.72], [0.97, 9.64, 0.84], [11.99, 2.91, 8.43], [4.04, 10.8, 1.34], [11.44, 10.08, 10.55], [12.16, 12.09, 9.29], [12.11, 8.68, 8.65], [14.51, 1.88, 10.78], [10.01, 11.94, 8.06], [3.92, 4.71, 7.15], [6.54, 3.27, 3.93], [7.88, 10.99, 1.95], [9.24, 1.6, 10.08], [5.05, 13.47, 3.44], [9.01, 3.51, 3.77], [1.1, 13.84, 5.95], [11.28, 13.67, 10.93], [8.14, 3.73, 9.39], [13.42, 0.27, 3.87], [13.32, 0.85, 8.87], [13.09, 9.8, 0.36], [4.42, 4.73, 9.59], [8.82, 8.8, 7.11], [13.72, 11.04, 12.82], [5.89, 2.7, 9.48], [8.35, 3.09, 7.04], [6.49, 9.93, 3.8], [4.59, 8.33, 1.26], [4.32, 11.12, 3.79], [13.52, 4.06, 13.4], [8.5, 4.31, 0.12], [0.49, 1.48, 7.12], [10.96, 10.0, 6.83], [4.52, 11.67, 9.15], [11.03, 3.24, 10.73], [6.01, 12.07, 0.62], [10.11, 1.43, 7.71], [14.03, 11.9, 6.01]], "Sb": [[10.51, 13.36, 0.71], [2.51, 14.35, 3.22], [13.93, 2.96, 1.35], [8.84, 12.48, 11.61], [10.08, 4.87, 5.89], [0.68, 14.06, 11.83], [4.69, 9.68, 7.32]], "Sn": [[4.57, 14.14, 11.42], [2.76, 3.66, 1.46], [0.87, 6.93, 14.09], [5.2, 2.28, 6.18], [2.06, 7.02, 10.01], [13.23, 7.7, 2.87], [3.13, 10.2, 11.99], [12.34, 5.91, 11.18], [2.58, 13.16, 8.11], [8.1, 8.35, 12.48]], "Te": [[0.49, 0.39, 0.13], [3.45, 7.35, 4.38], [5.92, 2.11, 12.04], [13.12, 7.19, 5.69], [8.84, 0.58, 13.59], [9.81, 10.94, 13.8], [10.84, 7.1, 13.51], [5.53, 13.92, 5.96], [11.84, 5.13, 2.46], [0.24, 5.02, 8.76], [10.95, 9.55, 3.15], [14.35, 8.07, 11.55], [11.87, 13.04, 5.09], [8.72, 13.36, 2.95], [5.94, 10.93, 12.77], [11.7, 1.38, 2.18], [7.18, 8.12, 0.79], [3.22, 0.78, 0.52], [8.88, 7.26, 4.95], [13.19, 2.38, 5.38], [6.68, 5.88, 12.03], [3.67, 7.56, 13.45], [0.41, 10.8, 3.66], [2.95, 1.09, 9.37], [1.65, 9.22, 7.99], [10.38, 6.75, 9.16], [6.04, 5.95, 6.26], [1.55, 6.26, 2.7], [0.93, 11.5, 9.78], [1.65, 4.17, 12.92], [7.4, 10.88, 6.08], [2.81, 2.4, 4.32], [5.63, 8.61, 9.72], [6.48, 13.38, 9.26]]}}, "density": {"method": "The volume that VASP's r²SCAN+rVV10 gave after the learned potential's quench.", "known_error": "It was about 4% under the measured density in 32 chalcogenide glasses and films.", "g_per_cm3": 5.54}, "thermal_conductivity": {"method": "Calculated by the harmonic theory of Allen and Feldman, in r²SCAN+rVV10 without spin, by our plane-wave PAW DFT code. That relaxed the cell's atoms again at its volume, to 0.003 eV/Å, and found its force constants by perturbation theory, at 300 eV and Γ. They were interpolated to 4×4×4 wavevectors. The long-ranged forces of the Born charges are left out in this cell, where the filled and empty levels at that k-point, which may be a defect's, lie within 0.5 eV, and the levels there are smeared by 0.05 eV. A mode's diffusivity sums its couplings to the others by the heat flux, and we gave that sum's delta function a Gaussian's standard deviation of 0.33 meV, which is four spacings of the lower half of the modes. The modes have Bose–Einstein statistics, and the structure is frozen at every temperature. Anharmonicity, the long free paths of sound waves, any electrons' heat and a film's interfaces are left out.", "known_error": "It usually reads low, and it failed its check on changes. For about 35 chalcogenide glasses and films at room temperature, it gave a median of about 0.75 of the measured value, and 0.6 to 1.15 for eight in ten. Most bulk selenides read about 0.7, as did Ge₂Sb₂Te₅, the best-measured film, while one laboratory's films and two Te-rich glasses mostly read high. It followed the changes among bulk Ge–Ga–Se glasses, but among like tellurides it did worse than assuming none. Other temperatures are unchecked, and many such glasses soften or crystallise below 600 K.", "at_300_k_w_per_m_k": 0.158, "along_x_y_and_z_at_300_k_w_per_m_k": [0.158, 0.161, 0.155], "by_temperature_w_per_m_k": {"100 K": 0.147, "150 K": 0.154, "200 K": 0.156, "250 K": 0.157, "300 K": 0.158, "400 K": 0.159, "500 K": 0.159, "600 K": 0.159}}, "run_times": ["r²SCAN+rVV10 relaxation, perturbation theory and Allen–Feldman sums in our DFT code (102 atoms): 1,179 s on 16 vCPUs (AMD EPYC)."]}